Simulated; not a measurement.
{"formula": "K2RuO4", "space_group": "Pnma", "property": "lattice thermal conductivity", "of": {"temperature_K": 300}, "method": {"name": "harmonic phonons by finite displacements in r²SCAN", "program": "Our DFT code for the forces and phonopy 4.13 for the interpolation, with our own scripts for the force constants and sums", "known_error": "In our tests of r²SCAN, 11 of 136 crystals with a measured structure had an imaginary mode, and in 7 crystals whose lowest mode was at 20i to 73i cm⁻¹, VASP's lay within 9 cm⁻¹ of it."}, "notes": ["Its magnetic state has less symmetry than its space group, as has any distortion that comes with it, which can split modes, and where it makes two kinds of one named point, the softer is listed.", "Wavevectors q are in the reciprocal axes of the conventional cell.", "The remaining notes are on the crystal's structure and ground state.", "r²SCAN can choose the wrong magnetic order, or give one to a crystal that really has none."], "caution": "Some of these results are doubtful; see the notes after them.", "structure": {"cell": {"a": 7.75, "b": 6.07, "c": 10.66}, "sites": [["K", "4c", 0, 0.25, 0.2065], ["K", "4c", 0.1525, 0.25, 0.5677], ["Ru", "4c", 0.2117, 0.25, 0.9202], ["O", "4c", 0.3173, 0.25, 0.069], ["O", "4c", 0.4861, 0.25, 0.5644], ["O", "8d", 0.212, 0.5129, 0.3408]], "relaxed_in": "r²SCAN", "starting_structure": "a calculated one from the Materials Project"}, "values": {"conductivity_W_per_m_K": null}, "ground_state": {"method": "r²SCAN", "program": "our DFT code", "energy_above_hull_meV_per_atom": 33, "magnetic_order": "antiferromagnetic"}, "notes_on_the_results": {"notes": ["No conductivity was calculated, since the Boltzmann equation needs every phonon to be real.", "There are imaginary modes at 5 of the 8 wavevectors that were calculated. The lowest calculated mode is 47i cm⁻¹ at q = (1/2, 0, 0). It has 77% of its kinetic energy on O and 18% on K. O moves furthest. So the crystal would distort at 0 K, unless zero-point motion prevents it. Heat can make such a structure stable, which harmonic phonons can't show.", "The remaining notes are on the crystal's structure and ground state.", "The crystal lies 33 meV per atom above another structure of this formula, one built by analogy with a form of Na₂RuO₄, in space group P2_1/c.", "Without a U, the gap in r²SCAN of a compound with moments on an open d shell can be several times too narrow.", "The ground state leaves out spin–orbit coupling, which is strong on Ru, and can change or remove the moments, and with them the order and any gap."]}, "run_times": {"this_property": ["Our DFT code, r²SCAN single point, 190 runs (spin-polarised): from 40 s (56 atoms, 32 k-points) to 2.6 min (112 atoms, 16 k-points) on 16 vCPUs (AMD EPYC), summing to 5.4 h.", "Our DFT code, PBEsol+U single point, 5 runs (56 atoms, spin-polarised): from 12 s (12 k-points) to 35 s (54 k-points) on 16 vCPUs (AMD EPYC), summing to 91 s.", "Our DFT code, PBEsol+U search for the lowest filling of the orbitals, 2 runs (56 atoms, 4 k-points, spin-polarised, light settings): 35 to 42 s each on 4 vCPUs (AMD EPYC).", "Our DFT code, PBEsol+U relaxation, 2 runs (56 atoms, 12 k-points, spin-polarised): 24 s (5 steps) and 38 s (6 steps) on 16 vCPUs (AMD EPYC).", "Our DFT code, PBEsol+U single point with band energies, 2 runs (56 atoms, 54 k-points, spin-polarised): 83 s (bands at 39 k-points) and 2.2 min (bands at 54 k-points) on 16 vCPUs (AMD EPYC).", "Our DFT code, PBEsol+U DFPT permittivity and Born charges with their ground state (56 atoms, 24 k-points, further k-points of its own for the field's response, spin-polarised): 3.2 min on 16 vCPUs (AMD EPYC).", "phonopy, phonon spectrum and thermal properties from given force constants (28 atoms): 21 s on 4 vCPUs (Intel Xeon).", "phonopy, phonon density of states from given force constants (28 atoms): 3 s on 4 vCPUs (Intel Xeon).", "Together these used 90 vCPU-hours."]}}